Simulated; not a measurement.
{"formula": "TbNi5Ge3", "space_group": "Pnma", "property": "orbital make-up of the electronic states", "method": {"name": "r²SCAN, with Löwdin's projections of the states", "program": "our DFT code", "known_error": "In our tests on 61 crystals, our DFT code and VASP agreed within 0.05 eV on a centre and 1 point on a share nine times in ten, but another choice of orbitals often changes a share by 10 to 60% of itself, and typically moves a centre by 0.1 eV, or by 0.3 for an early metal's d and 0.7 for a metal's p."}, "notes": ["Our DFT code projects the states on free atoms' orbitals, made orthogonal by Löwdin's method, and our own script averages over energy, so counts and shares are approximate.", "A shell's centre is the mean energy of the middle 80% of its filled states, over all its element's atoms, and its marks are the means around their 10% and 90% points. Its count includes its share of the bonds, so a formally empty shell has one too.", "Energies are from the Fermi level, and states are counted down to −12 eV, or −17 for Tb 5d, Ge 4s and Ge 4p. A shell may have gaps between its marks, so its centre is a mean and needn't be a level. Weight in a distant band can pull a mark far out, and the centre too.", "Densities of states are of both spins, and are converged to about 5%, except beside narrow peaks and in dips. Those at the Fermi level are averaged over about 0.1 eV, so beside a steep edge they take in its tail.", "The rest of the states lies in shells that aren't named, such as most elements' outer s, or in no orbital, as between the atoms. Most metals' empty p shells aren't projected on, so their neighbours' counts and shares take in part of that weight.", "The d shell of Tb is wide enough to take in part of the neighbours' states, so its weight in the filled states and at the Fermi level can be too high.", "The remaining notes are on the crystal's structure and ground state.", "Tb is calculated as trivalent, with its 4f electrons held in the core, so their moment and levels are left out. Its PAW file is pslibrary's, regenerated with an added f projector that was set by agreement with VASP."], "values": {"filled_shells": {"Tb 5d": {"electrons_per_atom": 2.4, "centre_eV": -3.11, "lower_mark_eV": -8.4, "upper_mark_eV": -0.5}, "Ni 3d": {"electrons_per_atom": 8.9, "centre_eV": -2.11, "lower_mark_eV": -3.8, "upper_mark_eV": -0.9}, "Ge 4s": {"electrons_per_atom": 1.4, "centre_eV": -9.61, "lower_mark_eV": -11.2, "upper_mark_eV": -5.1}, "Ge 4p": {"electrons_per_atom": 3.1, "centre_eV": -4.01, "lower_mark_eV": -6.2, "upper_mark_eV": -1.2}}, "states_at_the_fermi_level_per_eV_per_atom": 0.46, "mean_states_per_eV_per_atom_in_ranges_from_the_fermi_level": {"−1.5 to 0 eV": 1.09, "−0.3 to 0 eV": 0.54, "0 to 0.3 eV": 0.51, "0 to 1.5 eV": 0.4}, "shares_at_the_fermi_level_percent": {"Ni 3d": 58, "Ge 4p": 22, "Tb 5d": 13, "Ge 4s": 2, "the rest": 6}, "states_at_the_fermi_level_per_eV_per_atom_of_its_element": {"Tb 5d": 0.52, "Ni 3d": 0.48, "Ge 4s": 0.021, "Ge 4p": 0.3}}, "structure": {"cell": {"a": 18.95, "b": 3.838, "c": 6.776}, "sites": [["Tb", "4c", 0.1451, 0.25, 0.1212], ["Ni", "4c", 0.0135, 0.25, 0.3839], ["Ni", "4c", 0.1122, 0.25, 0.6434], ["Ni", "4c", 0.2921, 0.25, 0.9262], ["Ni", "4c", 0.3003, 0.25, 0.3107], ["Ni", "4c", 0.4955, 0.25, 0.6348], ["Ge", "4c", 0.2361, 0.25, 0.6173], ["Ge", "4c", 0.4135, 0.25, 0.9103], ["Ge", "4c", 0.4252, 0.25, 0.3507]], "relaxed_in": "r²SCAN", "starting_structure": "a calculated one from the Open Quantum Materials Database"}, "ground_state": {"method": "r²SCAN", "program": "our DFT code", "energy_above_hull_meV_per_atom": 0, "magnetic_order_without_4f_moments": "none"}, "notes_on_the_results": {"notes": ["Within 1.5 eV of the Fermi level the density of states, per eV and atom and averaged over about 0.1 eV, is highest (3.01) at the lower end of that range. Within 1.5 eV of the Fermi level it is lowest (0.23) at +1.45 eV."]}, "run_times": {"this_property": ["Our DFT code, r²SCAN single point with density of states (36 atoms, 162 k-points, 680-point k-mesh for the density of states): 3.4 min on 16 vCPUs (AMD EPYC)."]}}